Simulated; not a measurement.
{"formula": "CsAs4F13", "space_group": "I-4", "property": "quasiparticle band gap", "method": {"name": "G₀W₀ from r²SCAN, without phonons or spin–orbit coupling, but for the values that name the coupling", "program": "dft", "known_error": "In our tests on 11 crystals to which it gave over 7 eV, G₀W₀ from r²SCAN missed the measured band gap by 0.45 eV on average and by up to 0.9, and was too wide in all five oxides and too narrow in three of four fluorides."}, "notes": ["For the gap with spin–orbit coupling, each band edge is moved as the coupling moves it in r²SCAN.", "Excitons absorb light below this gap: in our calculations on halides by 0.1 eV in a network with a narrow gap, as in PbI₂, and by 0.5 to 2.3 eV where the gap is wide or the complexes are separate, as in NaCl, LiF and Cs₂TiBr₆.", "The DFT code gives the quasiparticle levels, and our own scripts extrapolate them in plane waves and k-points and interpolate them onto a denser mesh of k-points.", "Coordinates of k are in the reciprocal axes of the conventional cell."], "structure": {"cell": {"a": 9.503, "c": 6.759}, "sites": [["Cs", "2a", 0, 0, 0], ["As", "8g", 0.0137, 0.3055, 0.4844], ["F", "2c", 0, 0.5, 0.25], ["F", "8g", 0.0764, 0.1658, 0.6367], ["F", "8g", 0.0835, 0.6463, 0.9237], ["F", "8g", 0.1141, 0.2409, 0.2885]], "relaxed_in": "r²SCAN", "starting_structure": "a measured one from the Crystallography Open Database"}, "values": {"band_gap_eV": 9.19, "gap_type": "indirect", "valence_top_at": "Γ", "conduction_bottom_at": "zone-boundary point k = (1, 0, 0)", "least_direct_gap_eV": 9.39, "least_direct_gap_at": "near k = (0.02, 0.03, 0.51)", "numerical_error_eV": 0.09, "quasiparticle_weight_at_valence_top": 0.81, "quasiparticle_weight_at_conduction_bottom": 0.85, "gap_between_the_same_states_in_r²SCAN_eV": 5.84, "gap_between_the_same_states_with_bare_exchange_eV": 14.8, "band_gap_with_spin_orbit_eV": 9.18, "least_direct_gap_with_spin_orbit_eV": 9.38}, "ground_state": {"method": "r²SCAN", "program": "dft", "energy_above_hull_meV_per_atom": 0, "band_gap_eV": 5.84, "magnetic_order": "none"}, "notes_on_the_results": {"notes": ["On 24 k-points, with the screening and the empty bands cut off at 100 eV, G₀W₀'s gap is an unconverged 8.79 eV. Extrapolating the mesh, from 8 and 24 points, changes that by −0.01 eV. Extrapolating the basis, by runs with harder PAW files and cutoffs of up to 260 eV on a coarser mesh, and by a remainder that is fitted to higher cutoffs in small cells, changes it by +0.41 eV. The numerical error is about ±0.09 eV, mostly from the basis.", "Leaving out phonons usually makes so wide a gap wider than the real one, but G₀W₀ itself can fall short here, and the two errors then partly cancel: against measured gaps with the phonons' narrowing removed, G₀W₀ from r²SCAN was 0.3 eV too narrow in MgO and 0.9 in LiF.", "Spin–orbit coupling changes r²SCAN's gap by under 0.02 eV."]}, "run_times": {"this_property": ["G₀W₀@r²SCAN quasiparticle energies with their ground state, 4 runs (18 atoms): from 22 s (3 k-points, 773 bands, 100 eV screening cutoff) to 3.7 min (3 k-points, 1,549 bands, 165 eV screening cutoff) on 4 vCPUs (Intel Xeon), summing to 6.1 min.", "G₀W₀@r²SCAN quasiparticle energies with their ground state, 2 runs (18 atoms): 25 s (24 k-points, 773 bands, 100 eV screening cutoff) and 80 s (3 k-points, 2,985 bands, 260 eV screening cutoff) on 16 vCPUs (AMD EPYC).", "r²SCAN single point with band energies, 2 runs (18 atoms, 32 k-points): 16 s (bands at 2 k-points) and 17 s (bands at 4 k-points) on 4 vCPUs (Intel Xeon).", "r²SCAN+SOC single point with band energies (18 atoms, 32 k-points, with a search for the band edges over many further k-points): 12 s on 16 vCPUs (AMD EPYC).", "Together these used 58 vCPU-minutes."]}}